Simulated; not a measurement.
{"property": "capture of carriers at a defect's level", "host": "Hf₀.₅Zr₀.₅O₂ in hafnia's polar orthorhombic form, with Hf and Zr in alternate (001) planes", "formula": "HfZrO4", "space_group": "Pc", "defect": "La on a site of Hf next to Mg on a site of Hf", "symbol": "La_Hf–Mg_Hf", "level": "(+2/+1)", "series": ["Capture at the levels of La_Hf–Mg_Hf in Hf₀.₅Zr₀.₅O₂ in hafnia's polar orthorhombic form, with Hf and Zr in alternate (001) planes", "Capture at the (+2/+1) level of La_Hf in Hf₀.₅Zr₀.₅O₂ in hafnia's polar orthorhombic form, with Hf and Zr in alternate (001) planes, alone and with a neighbouring defect", "Capture at the (+2/+1) level of Mg_Hf in Hf₀.₅Zr₀.₅O₂ in hafnia's polar orthorhombic form, with Hf and Zr in alternate (001) planes, alone and with a neighbouring defect"], "method": "Every value is calculated by DFT, and not measured, in our plane-wave PAW DFT code. Each is under its method's name: the screened hybrid HSE06; DD-r²SCAN, which is r²SCAN with a share of 1/ε∞ = 0.205 of unscreened exact exchange; the middle-range hybrid HISS; or plain r²SCAN, whose gap is too narrow. The cell has 144 sites, on r²SCAN's lattice, with one mean-value k-point and smooth cutoffs centred on 510 eV (HSE06 and HISS) and 540 eV (DD-r²SCAN and r²SCAN). Each charge's start came from a search of many sites, shapes and spins in r²SCAN and HSE06, on an earlier build. HSE06 relaxed those starts. To find two states that a downhill path joins, one charge's structure is then given the other charge and relaxed. Each method relaxed both states at those spins, and followed each along the line through the minima, with closed shells kept unpolarised. Lower electronic states were searched for at both minima's structures, and not at the other points. The points take a looser SCF tolerance than the default, which moved a test's energy by under 0.2 meV. Where the carrier leaves its orbital on the defect, the difference of the two curves is extended as a straight line. Levels have Kumagai and Oba's correction (Phys. Rev. B 89, 195205), and count from that method's own band edges. The ions beyond the cell are added, as a second vibration that a point charge displaces, to the relaxation energies, Huang–Rhys factors, light, barriers and cross-sections. Cross-sections follow Alkauskas, Yan and Van de Walle (Phys. Rev. B 90, 075202), on each method's anharmonic curves. All take HSE06's electron–phonon coupling with the bands within 26 meV of the edge, uncorrected for the cell's charge, and a point charge's Sommerfeld factor at HSE06's harmonic mean mass. That analysis is by our own code. There is no spin–orbit coupling, dispersion term, vibrational entropy or narrowing of the gap by vibrations.", "lab_check": {"result": "This kind missed most of the marks that were set before it was compared with measurements. Only its levels passed. The figures are HSE06's, mostly for Si, Ge and GaN, and no gate oxide or silicon nitride was checked.", "levels": "Passed in HSE06 and DD-r²SCAN, and missed in the other two. 55 of 57 were found, and missed by 0.13 eV on average (10% of the gap), and by up to 0.67. DD-r²SCAN's missed by 0.13, HISS's by 0.18 and r²SCAN's by 0.28. Differences within a host missed by 0.14 eV, which is 90% of their mean size, though those over 0.2 eV had the right sign in 93% of pairs. The only three in oxides (Ga₂O₃ and ZnO) were all about 0.4 eV too shallow (34 to 71% of their depth). HSE06's gaps of GaN and AlN are 8% too narrow, and the other hybrids' 5 to 16% too wide. Oxides' gaps may be further off.", "relaxation_energies": "Missed. 20 were too large by 0.17 eV on average (53% of the measured mean), as an offset and not a factor, and the other hybrids' were larger still. In GaN about 0.07 eV of that comes from how the measured ones are defined. Changes within a host were good to 28%, and those over 0.1 eV had the right sign in 96% of pairs. Ten phonon energies were 37% too low, largely as they leave out the ions beyond the cell.", "light": "Missed. All 16 energies were too low, by 0.45 eV on average (17%; DD-r²SCAN's missed by 12% and HISS's by 11%) and by up to 1.3 in ZnO, though changes over 0.2 eV within a host all had the right sign. Ten widths in GaN were within 11% on average, but their order was unreliable.", "cross_sections": "Missed badly. 30 of 44 got a value. The 16 that release under three times their relaxation energy were off by a median factor of 10, and by up to 10⁵. The other 14 were off by a median factor of about 6,000, and by up to 10¹⁰ or more, nearly all too low, as were all 7 at attractive centres.", "barriers": "Missed. The cross-sections' own had a value for only 11, which missed by 0.02 eV on average, or as much as their size. Of the 16 classical barriers on the curves, 8 were under 0.1 eV, and the rest were 0.12 to 2.3 eV. So a high barrier or a small cross-section here doesn't show that the real capture is slow."}, "known_error": "A random sample, of 69 levels of 25 defects, was repeated in HSE06 in a cell about twice as large, at one k-point. In gaps over 2 eV the levels moved by 0.3% of the gap on average, the relaxation energies by 1.5% of their mean and the barriers by 5% of theirs. In narrower gaps those were 1.3%, 7% and 27%, the last mostly in a few cases. Cross-sections typically moved under twofold, but at worst by over 10⁵ (in Ge). By the later, fuller set of those repeats, about one in nine distances between the minima, and one in seven Huang–Rhys factors, moved by 10% or more. Searching 26 crossings in all coordinates changed their barriers by about 20% of their mean, and lowered 5 by over 0.1 eV. In a small cell, VASP's HSE06 repeated 172 sums of the two relaxation energies to 0.3% of their mean in the wider gaps, and to 0.5% in the narrower. In one more it ended in another electronic state, and was 55% higher. A barrier that rests on an extended curve is rough. Searching 61 defects again, with three times the random moves, found a lower state at 7 of their 183 stable charges (4%).", "definitions": "Q is the mass-weighted distance along the straight line from the higher charge's minimum (x = 0) to the lower's (x = 1). A charge's relaxation energy is its energy at the other's structure above its own minimum. Its phonon energy is from the cell's curvature along Q about that minimum, and its Huang–Rhys factor counts the phonons in its relaxation. A barrier on the curves is the least classical energy at which the two states meet, with the carrier at its band's edge. Tunnelling or a crossing off the line can make a real activation energy far lower, and a repulsive centre's field adds to it. Marcus's is (released − λ)²/4λ, for the mean relaxation energy λ, where the two are within twofold. A capture is inverted if it releases more than the final charge's relaxation energy. Light's energies are vertical ones, between the level and that band's edge. They're given where they lie in the gap and both charges keep the carrier on the defect, and don't show that it glows. A width is at half height, for a Gaussian. It takes one vibration along the line for all those in the cell, and so is narrower than they would give wherever soft and stiff ones both take part. A cross-section is for direct capture by many phonons alone, into one final structure, and is the coefficient over √(3kT/m), with the density-of-states mass. It leaves out capture through excited or hydrogen-like states, other vibrations, Auger capture and light, so a real one can be far larger. The carrier is taken to be in its band, though many oxides trap holes by themselves. A host's atom between the sites, with an empty site beside it, has sometimes just swung aside by about 1 Å, with its bonds whole. A small v is a vacancy.", "notes_with_values_in_HSE06_unless_they_name_another_method": ["In this host HSE06 traps a hole with no defect, about 0.35 eV from its band's edge. So a defect binds one only by as much as its level is deeper than that.", "Some of these results are doubtful; see the notes after them."], "band_gap_eV": {"HSE06": 5.62, "DD-r²SCAN": 6.33, "HISS": 6.49, "r²SCAN": 4.47}, "level_above_valence_band_eV": {"HSE06": 0.41, "DD-r²SCAN": 0.82, "HISS": 0.92, "r²SCAN": -0.2}, "distance_between_the_minima_u½Å": {"HSE06": 3.17, "DD-r²SCAN": 3.31, "HISS": 3.43, "r²SCAN": 2.46}, "longest_move_of_an_atom_Å": {"HSE06": 0.16, "DD-r²SCAN": 0.17, "HISS": 0.18, "r²SCAN": 0.13}, "part_of_each_relaxation_energy_from_ions_beyond_the_cell_eV": 0.29, "states": [{"charge": 2, "net_spin_μB": 3, "structure_in_HSE06": "One La lies on a 7-fold site of Hf, with 8 O at 2.27 to 2.99 Å. One Mg lies 0.33 Å from a 7-fold site of Hf, with 7 O at 2.01 to 2.38 Å. Those two atoms are 3.94 Å apart. Of the host's other atoms, these have drawn together: O–O from 2.72 to 1.46 Å.", "relaxation_is_a_rough_one_from_an_extended_curve_in": "HSE06, DD-r²SCAN and r²SCAN", "relaxation_energy_eV": {"HSE06": 1.02, "DD-r²SCAN": 1.16, "HISS": 1.31, "r²SCAN": 0.62}, "phonon_energy_meV": {"HSE06": 26, "DD-r²SCAN": 27, "HISS": 27, "r²SCAN": 20}, "Huang_Rhys_factor": {"HSE06": 31.0, "DD-r²SCAN": 36.0, "HISS": 41.0, "r²SCAN": 20.0}}, {"charge": 1, "net_spin_μB": 2, "structure_in_HSE06": "One La lies on a 7-fold site of Hf, with 8 O at 2.28 to 2.99 Å. One Mg lies 0.34 Å from a 7-fold site of Hf, with 7 O at 2.00 to 2.37 Å. Those two atoms are 3.95 Å apart. Of the host's other atoms, these have drawn together: O–O from 2.72 to 1.46 Å.", "relaxation_energy_eV": {"HSE06": 1.26, "DD-r²SCAN": 1.32, "HISS": 1.42, "r²SCAN": 0.81}, "phonon_energy_meV": {"HSE06": 29, "DD-r²SCAN": 29, "HISS": 29, "r²SCAN": 29}, "Huang_Rhys_factor": {"HSE06": 37.0, "DD-r²SCAN": 39.0, "HISS": 42.0, "r²SCAN": 21.0}}], "electron_capture": {"reaction": "La_Hf–Mg_Hf(+2) + e⁻ → La_Hf–Mg_Hf(+1)", "centre": "attractive", "energy_released_eV": {"HSE06": 5.21, "DD-r²SCAN": 5.51, "HISS": 5.57, "r²SCAN": 4.67}, "barrier_rests_on_an_extended_curve_in": "HSE06, DD-r²SCAN, HISS and r²SCAN", "barrier_on_the_curves_eV": {"HSE06": "over 2.5", "DD-r²SCAN": "over 2.5", "HISS": "over 2.5", "r²SCAN": "over 2.5"}, "Marcus's_barrier_eV": {"HSE06": "over 2.5", "DD-r²SCAN": "over 2.5", "HISS": "over 2.5", "r²SCAN": "over 2.5"}, "emitted_light_eV": {"HSE06": 3.95, "DD-r²SCAN": 4.19, "HISS": 4.16, "r²SCAN": 3.85}, "its_width_at_0_K_eV": {"HSE06": 0.54, "DD-r²SCAN": 0.54, "HISS": 0.55, "r²SCAN": 0.44}, "doubts_on_the_cross_section": "In HSE06 the capture releases over three times its relaxation energy, where one vibration gives far too little, and other routes usually take over. An attractive centre often captures much faster through its hydrogen-like states.", "direct_multiphonon_cross_section_at_300_K_cm²": {"HSE06": "under 1e-24", "DD-r²SCAN": "under 1e-24", "HISS": "under 1e-24", "r²SCAN": "under 1e-24"}, "in_HSE06": {"coupling_eV_per_u½Å": 0.0064, "coupling_taken_at": "La_Hf–Mg_Hf(+2)", "Sommerfeld_factor_at_300_K": 18.0}}, "hole_capture": {"reaction": "La_Hf–Mg_Hf(+1) + h⁺ → La_Hf–Mg_Hf(+2)", "centre": "repulsive", "energy_released_eV": {"HSE06": 0.41, "DD-r²SCAN": 0.82, "HISS": 0.92, "r²SCAN": -0.2}, "barrier_rests_on_an_extended_curve_in": "DD-r²SCAN and r²SCAN", "barrier_on_the_curves_eV": {"DD-r²SCAN": 0.03, "HISS": 0.03}, "Marcus's_barrier_eV": {"HSE06": 0.12, "DD-r²SCAN": 0.04, "HISS": 0.04, "r²SCAN": 0.29}, "absorbed_light_that_frees_the_carrier_eV": {"HSE06": 1.67, "DD-r²SCAN": 2.14, "HISS": 2.34, "r²SCAN": 0.61}, "direct_multiphonon_cross_section_at_300_K_cm²": {"HSE06": 1.2e-17, "DD-r²SCAN": 2.5e-16, "HISS": 2e-16, "r²SCAN": 3.6e-21}, "its_range_among_the_hybrids_in_decades": 1.3, "in_HSE06": {"coupling_eV_per_u½Å": 0.036, "coupling_taken_at": "La_Hf–Mg_Hf(+2)", "Sommerfeld_factor_at_300_K": 0.016, "coefficient_at_300_K_cm³_per_s": 8.8e-11, "cross_section_cm²": {"150 K": 7.2e-19, "450 K": 4.5e-17}, "its_activation_energy_near_300_K_eV": 0.1}}, "agreement_between_methods": {"the_level_lies": {"in the gap's lower half": "HSE06, DD-r²SCAN and HISS", "outside the gap": "r²SCAN"}, "the_lower_barrier_on_the_curves_is": {"the hole's": "HSE06, DD-r²SCAN, HISS and r²SCAN"}, "the_electron's_capture_is": {"inverted": "HSE06, DD-r²SCAN, HISS and r²SCAN"}, "the_hole's_capture_is": {"not inverted": "HSE06, DD-r²SCAN, HISS and r²SCAN"}, "range_of_λ_among_the_hybrids_as_percent_of_its_mean": 18}, "atoms_in_HSE06": {"orbital_that_takes_the_carrier": "By Löwdin's projections at x = 0.5 and one k-point, which can make like atoms differ, it has 62% on O16 (mostly p), 10% on O13 (mostly p) and 5% on O15 (mostly p), and 12% on the half of the atoms that is furthest from the defect.", "bonds_and_near_distances_that_change_most_Å_from_+2_to_+1": ["O13–O16 2.47 → 2.68", "O16–Hf1 2.276 → 2.124", "O16–Hf2 2.166 → 2.032", "Hf2–O18 2.126 → 2.237", "Zr1–O14 2.185 → 2.274", "O13–La1 2.421 → 2.352", "Zr1–O16 2.258 → 2.192"], "columns": "atom | place at x = 0, in Å from the defect's middle | move to x = 1, in Å | moments at x = 0 and 1, in μB | Bader charges likewise", "nearest_atoms": ["La1 | -1.34 -1.45 0.01 | 0.01 0.00 -0.01 | 0.06 0.05 | 2.21 2.21", "Mg1 | 1.34 1.45 -0.01 | 0.00 0.01 0.00 | 0.01 0.01 | 1.77 1.77", "O1 | 1.29 -0.36 -0.89 | 0.01 0.01 -0.01 | 0.00 0.00 | -0.77 -0.77", "O2 | -0.08 2.12 1.24 | 0.01 0.02 0.00 | 0.01 0.01 | -1.43 -1.43", "O3 | 2.47 2.51 -1.36 | 0.00 0.00 0.00 | 0.00 0.00 | -1.43 -1.43", "O4 | 2.60 2.49 1.25 | 0.01 0.01 0.00 | 0.00 0.00 | -1.42 -1.42", "O5 | 2.73 -0.10 -0.86 | 0.01 0.01 0.00 | 0.01 0.01 | -0.79 -0.79", "O6 | -0.28 2.19 -1.39 | 0.00 0.01 0.00 | 0.00 0.00 | -1.39 -1.40", "O7 | -2.74 -2.67 1.31 | -0.01 0.00 -0.01 | 0.00 0.00 | -1.36 -1.36", "O8 | -2.17 0.54 -0.80 | -0.01 0.01 0.00 | 0.50 0.50 | -1.04 -1.04", "O9 | -0.10 -2.93 -1.37 | 0.01 -0.01 0.00 | 0.00 0.00 | -1.39 -1.39", "O10 | 1.95 0.01 1.79 | 0.00 0.02 0.01 | 0.76 0.76 | -0.86 -0.87", "O11 | -0.03 -3.03 1.26 | 0.00 0.02 0.03 | 0.02 0.02 | -1.36 -1.36", "O12 | -2.95 -2.64 -1.35 | -0.01 -0.01 -0.01 | 0.00 0.00 | -1.37 -1.38", "O13 | -0.53 -0.49 2.08 | -0.02 0.03 -0.10 | 0.18 0.07 | -1.26 -1.32", "Zr1 | 1.02 -1.77 2.50 | -0.04 0.07 0.08 | 0.00 0.00 | 2.72 2.73", "O14 | 2.58 -2.62 1.22 | -0.01 0.02 0.01 | 0.01 0.01 | -1.38 -1.38", "O15 | -2.15 0.09 4.33 | -0.04 0.02 -0.01 | 0.03 0.00 | -1.36 -1.38", "O16 | 0.48 -0.55 4.33 | 0.01 -0.08 0.11 | 0.74 0.00 | -0.88 -1.37", "O17 | 3.04 0.14 4.33 | 0.05 -0.01 0.00 | 0.03 0.00 | -1.36 -1.38", "Hf1 | -1.38 -1.65 5.06 | 0.07 0.06 -0.01 | 0.00 0.00 | 2.78 2.78", "Hf2 | 1.39 1.26 5.08 | -0.06 -0.15 -0.02 | 0.01 0.00 | 2.78 2.78", "O18 | 2.61 2.50 6.30 | -0.01 -0.02 0.00 | 0.00 0.00 | -1.38 -1.38"]}, "curves_in_HSE06": {"columns": "x | Q in u½Å | the cell's energy in eV above its own minimum, of La_Hf–Mg_Hf(+2) | of La_Hf–Mg_Hf(+1). Brackets mark a point that the curve leaves out, as one charge's electrons are changing their state there or before it, and a dash one that wasn't obtained.", "points": ["-1.72 | -5.46 | 2.600 | –", "-1.27 | -4.02 | 1.401 | –", "-0.83 | -2.64 | 0.603 | –", "-0.41 | -1.31 | 0.147 | (1.471)", "0.00 | 0.00 | 0.000 | 0.974", "0.25 | 0.79 | 0.052 | 0.555", "0.50 | 1.59 | 0.201 | 0.250", "0.75 | 2.38 | 0.426 | 0.063", "1.00 | 3.17 | (0.614) | 0.000", "1.37 | 4.36 | (0.756) | 0.146", "1.75 | 5.56 | (1.191) | 0.609", "2.13 | 6.76 | – | 1.410", "2.52 | 8.00 | – | 2.611"]}, "host_crystal": {"primitive_cell_Å": ["0.0000 5.0511 0.0000", "-0.0077 0.0000 5.0781", "5.2654 0.0000 -0.0080"], "supercell_matrix": [[-2, 1, -1], [1, -2, -1], [-1, -2, 1]], "nearest_image_Å": 12.5, "means_over_directions_in_r²SCAN": {"optical_permittivity": 4.88, "static_permittivity": 23.6, "mean_longitudinal_optical_phonon_meV": 83}, "masses_of_one_band_and_valley_in_HSE06": {"electron": {"density_of_states": 1.8, "harmonic_mean": 1.8}, "hole": {"density_of_states": 2.5, "harmonic_mean": 1.7}}}, "notes_on_the_results": {"notes_with_values_in_HSE06_unless_they_name_another_method": ["The search for starts, in HSE06 or r²SCAN, met a state well under its own lowest La_Hf–Mg_Hf(+2), at this charge or another, in which the host had rearranged further or another defect had formed. That state wasn't taken as a start.", "In the search for starts La_Hf–Mg_Hf(+2) had another spin within 0.1 eV, so its spin is undecided.", "The search for starts, in HSE06 or r²SCAN, met a state well under its own lowest La_Hf–Mg_Hf(+1), at this charge or another, in which the host had rearranged further or another defect had formed. That state wasn't taken as a start.", "When the lowest La_Hf–Mg_Hf(+1) was given a hole, it relaxed to a state 0.11 eV above the lowest La_Hf–Mg_Hf(+2).", "In r²SCAN the level lies outside the gap, so one of the two charges would give up its carrier to a band.", "With no defect, this host traps two holes in HSE06 as an O–O bond, and this level is little deeper than that, if at all. "]}, "run_times": ["HSE06 relaxation and search for lower electronic states in our DFT code, 4 runs (144 atoms): 40 to 60 s each on one H100.", "HSE06 in our DFT code: both charges' relaxations, the points of both curves, and the searches for lower electronic states (144 atoms): 344 s on one H100.", "HSE06 relaxation of the perfect supercell, and band edges in the primitive cell, in our DFT code (144 atoms): 24 s on one H200.", "HSE06 electron–phonon couplings with the band edges in our DFT code (144 atoms): 121 s on one H100.", "DD-r²SCAN in our DFT code: both charges' relaxations, the points of both curves, and the searches for lower electronic states (144 atoms): 355 s on one H100.", "DD-r²SCAN relaxation of the perfect supercell, and band edges in the primitive cell, in our DFT code (144 atoms): 24 s on one H200.", "HISS in our DFT code: both charges' relaxations, the points of both curves, and the searches for lower electronic states (144 atoms): 352 s on one H100.", "HISS relaxation of the perfect supercell, and band edges in the primitive cell, in our DFT code (144 atoms): 34 s on one H200.", "r²SCAN in our DFT code: both charges' relaxations, the points of both curves, and the searches for lower electronic states (144 atoms): 1,586 s on 32 vCPUs (AMD EPYC 9755).", "r²SCAN relaxation of the perfect supercell, and band edges in the primitive cell, in our DFT code (144 atoms): 17 s on 32 vCPUs (AMD EPYC)."]}